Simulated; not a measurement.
{"formula": "LaCu2Ag", "space_group": "R-3m", "property": "orbital make-up of the electronic states", "method": {"name": "r²SCAN, with Löwdin's projections of the states", "program": "our DFT code", "known_error": "In our tests on 61 crystals, our DFT code and VASP agreed within 0.05 eV on a centre and 1 point on a share nine times in ten, but another choice of orbitals often changes a share by 10 to 60% of itself, and typically moves a centre by 0.1 eV, or by 0.3 for an early metal's d and 0.7 for a metal's p."}, "notes": ["Our DFT code projects the states on free atoms' orbitals, made orthogonal by Löwdin's method, and our own script averages over energy, so counts and shares are approximate.", "A shell's centre is the mean energy of the middle 80% of its filled states, over all its element's atoms, and its marks are the means around their 10% and 90% points. Its count includes its share of the bonds, so a formally empty shell has one too.", "Energies are from the Fermi level, and states are counted down to −12 eV, or −17 for La 5d. A shell may have gaps between its marks, so its centre is a mean and needn't be a level. Weight in a distant band can pull a mark far out, and the centre too.", "Densities of states are of both spins, and are converged to about 5%, except beside narrow peaks and in dips. Those at the Fermi level are averaged over about 0.1 eV, so beside a steep edge they take in its tail.", "The rest of the states lies in shells that aren't named, such as most elements' outer s, or in no orbital, as between the atoms. Most metals' empty p shells aren't projected on, so their neighbours' counts and shares take in part of that weight.", "The d shell of La is wide enough to take in part of the neighbours' states, so its weight in the filled states and at the Fermi level can be too high.", "The f shell of La is empty in the free atom, so its count is mixed in from other states, and its weight in the filled states and at the Fermi level depends much on the projection."], "values": {"filled_shells": {"La 5d": {"electrons_per_atom": 2.4, "centre_eV": -2.21, "lower_mark_eV": -5.3, "upper_mark_eV": -0.2}, "La 4f": {"electrons_per_atom": 0.1, "centre_eV": -2.21, "lower_mark_eV": -4.8, "upper_mark_eV": -0.2}, "Cu 3d": {"electrons_per_atom": 9.7, "centre_eV": -3.04, "lower_mark_eV": -4.0, "upper_mark_eV": -2.4}, "Ag 4d": {"electrons_per_atom": 9.8, "centre_eV": -5.23, "lower_mark_eV": -5.9, "upper_mark_eV": -3.5}}, "states_at_the_fermi_level_per_eV_per_atom": 0.66, "mean_states_per_eV_per_atom_in_ranges_from_the_fermi_level": {"−1.5 to 0 eV": 0.44, "−0.3 to 0 eV": 0.44, "0 to 0.3 eV": 0.73, "0 to 1.5 eV": 0.7}, "shares_at_the_fermi_level_percent": {"La 5d": 58, "Cu 3d": 8, "La 4f": 4, "Ag 4d": 2, "the rest": 28}, "states_at_the_fermi_level_per_eV_per_atom_of_its_element": {"La 5d": 1.52, "La 4f": 0.1, "Cu 3d": 0.1, "Ag 4d": 0.059}}, "structure": {"cell": {"a": 4.432, "c": 14.274}, "sites": [["La", "3a", 0, 0, 0], ["Cu", "6c", 0, 0, 0.2044], ["Ag", "3b", 0, 0, 0.5]], "relaxed_in": "r²SCAN", "starting_structure": "a calculated one from the Alexandria database"}, "ground_state": {"method": "r²SCAN", "program": "our DFT code", "energy_above_hull_meV_per_atom": 77, "magnetic_order": "none"}, "notes_on_the_results": {"notes": ["Within 1.5 eV of the Fermi level the density of states, per eV and atom and averaged over about 0.1 eV, is highest (0.99) at +0.80 eV. It stays above half of that from −0.13 to +1.18 eV. Within 1.5 eV of the Fermi level it is lowest (0.29) at −0.30 eV."]}, "run_times": {"this_property": ["Our DFT code, r²SCAN single point with density of states (4 atoms, 10×10×10 k-mesh, 18×18×18 k-mesh for the density of states): 43 s on 4 vCPUs (Intel Xeon)."]}}